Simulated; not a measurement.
{"formula": "Ag2GeTeS2", "space_group": "Imm2", "property": "point defect", "of": {"defect": "Ag vacancy"}, "method": {"name": "DD-RSH-CAM supercell at one k-point, with the atoms held where r²SCAN+rVV10 left them after a search in PBEsol, and corrected for its size", "program": "VASP 6.6.1, with our DFT code for the band gap and the permittivities, and pydefect 0.10.1 for the correction"}, "notes": ["Those differ slightly, which adds to the error of any difference between the runs, and can by itself fail a check.", "A shallow level's depth isn't the hybrid's own, since the model takes its mass and permittivity from the study in r²SCAN.", "The remaining notes are on the crystal's structure and ground state.", "r²SCAN+rVV10 puts Cu's and Ag's filled d levels too high, so such a compound's gap is typically 0.6 to 1.1 eV too narrow, and can close."], "caution": "Some of these results are doubtful; see the notes after them.", "values": {"host_band_gap_eV": 1.26, "stable_charges": [0, -1], "transition_levels": [{"charges": "0/-1", "above_valence_band_eV": 0.03, "below_conduction_band_eV": 1.23, "kind": "shallow acceptor"}]}, "structure": {"cell": {"a": 4.113, "b": 11.938, "c": 6.065}, "sites": [["Ag", "4d", 0, 0.3204, 0], ["Ge", "2a", 0, 0, 0.0779], ["Te", "2b", 0, 0.5, 0.3006], ["S", "4d", 0, 0.1577, 0.2643]], "relaxed_in": "r²SCAN+rVV10", "starting_structure": "a calculated one, made by putting other elements into a structure from the Materials Project or the Crystallography Open Database and relaxing it with the learned potential PET-OMat"}, "ground_state": {"method": "r²SCAN+rVV10", "program": "our DFT code", "energy_above_hull_meV_per_atom": 37, "magnetic_order": "none"}, "notes_on_the_results": {"notes": ["Charges from +1 to −1 were calculated, in a supercell of 48 atoms whose images lie 10.2 Å apart. There, at one mean-value k-point, away from Γ, VASP relaxed six defect structures with PBEsol, and then, with r²SCAN+rVV10, the best at each charge that the defect held. A relaxation stops, often at its first step in the second functional, once it is predicted to gain under 4 meV more in the first or 8 meV in the second, and that gain is counted. One that runs out of steps may have up to 50 meV left. The size correction (after Kumagai and Oba) uses a static permittivity of 9.9 to 12.3 by axis, from our DFT code's perturbation theory with r²SCAN. That functional gives this crystal a direct gap of only 0.42 eV, so the permittivity is a rough one, from a coarse k-mesh that avoids the points of high symmetry.", "VASP then ran DD-RSH-CAM on two of the defect's structures and on the perfect cell, with the atoms held. Those are the states that were stable in r²SCAN or might become so, and the hybrid hasn't tested any other charge. The valence-band top is the perfect cell's highest level, moved by r²SCAN's step from its k-point to the true top, and the gap of 1.3 eV is DD-RSH-CAM's by our DFT code. These values leave out spin–orbit coupling, which hardly changes the ground state's gap. DD-RSH-CAM's share of exact exchange falls from 100% at short range to 11% at long range, which is the inverse of the crystal's electronic permittivity, and is half way between at 0.4 Å.", "As the Fermi level rises through the gap, the defect's charge goes from 0 to −1. (0/−1) is shallow: no deeper state of its hole was found, and a hydrogen-like model with a calculated band mass of 0.3 free-electron masses binds it by roughly 0.034 eV. No positive state was found to be stable in the gap.", "Counting from the valence-band top, the study from r²SCAN+rVV10's energies, in HSE06's gap of 1.0 eV, has (0/−1) shallow, about 0.034 eV from the valence-band top by a hydrogen-like model.", "At a charge of −1, its 3 nearest S (at first 2.52 Å away) move about 0.2 Å inwards, and its nearest Te (at first 2.81 Å away) moves about 0.3 Å inwards."], "on_the_method": {"known_error": "This sort of defect wasn't checked systematically, but donors' levels deeper than 0.1 eV were 0.4 eV from measured ones on average, and anion vacancies' 0.2 eV."}}, "run_times": {"this_property": ["Our DFT code, r²SCAN DFPT permittivity and Born charges with their ground state (6 atoms, 240 k-points, further k-points of its own for the field's response): 43 s on 16 vCPUs (AMD EPYC).", "Our DFT code, RPA@r²SCAN dielectric matrix at one q-point with its ground state (6 atoms, 9 k-points, 1,337 empty bands, 150 eV screening cutoff): 44 s on 16 vCPUs (AMD EPYC).", "Our DFT code, DD-RSH-CAM single point (6 atoms, 135 k-points): 61 s on 16 vCPUs (AMD EPYC).", "Our DFT code, DD-RSH-CAM's screened stand-in single point with band energies (6 atoms, 135 k-points, bands at 1 k-point): 77 s on 16 vCPUs (AMD EPYC).", "Our DFT code, r²SCAN single point, 2 runs (6 atoms): 9 s (64 k-points) and 15 s (240 k-points) on 4 vCPUs (AMD EPYC).", "Our DFT code, r²SCAN single point with band energies, 2 runs (6 atoms, 144 k-points): 9 s (bands at 4 k-points) and 29 s (bands at 162 k-points) on 4 vCPUs (AMD EPYC).", "Our DFT code, HSE06 single point with band energies (6 atoms, 135 k-points, bands at 1 k-point): 70 s on 16 vCPUs (AMD EPYC).", "Our DFT code, HSE06 single point (6 atoms, 135 k-points): 60 s on 16 vCPUs (AMD EPYC).", "Our DFT code, r²SCAN single point with band energies (6 atoms, 135 k-points, bands at 4 k-points): 11 s on 4 vCPUs (Intel Xeon 6975P-C).", "Our DFT code, r²SCAN DFPT permittivity and Born charges with their ground state (6 atoms, 48 k-points): 1.7 min on 4 vCPUs (AMD EPYC).", "Our DFT code, r²SCAN DFPT Γ-point phonons with their ground state (6 atoms, 48 k-points): 5.9 min on 4 vCPUs (AMD EPYC 9R45).", "pydefect, finite-size charge corrections, 6 runs: 2 to 3 s each on 4 vCPUs, summing to 14 s.", "Its runs, timed or not, include those on the perfect crystal, and the semilocal search for the defect's structures."]}}